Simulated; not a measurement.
{"formula": "Ti2Ge3Si", "space_group": "Pmma", "property": "dilute substitutional solute", "of": {"solute": "As"}, "method": {"name": "r²SCAN supercell, relaxed in a fixed cell and corrected for its strain", "program": "dft", "known_error": "In pure non-magnetic metals, plain r²SCAN missed 22 measured heats of solution by 0.13 eV on average and up to 0.5, 32 changes of volume by 0.6 Å³ and up to 3.8, with transition metals' the worst, and 18 bindings with a vacancy by 0.07 eV and up to 0.2, and all three heats at saturation were 0.3 to 0.7 eV too high; no compound was checked."}, "notes": ["One atom of As took the place of one of Si or Ge or Ti in a supercell of 96 atoms that repeats every 10.3 Å, and the atoms were relaxed in the fixed cell. Each of six unlike sites was calculated.", "No site between the atoms was calculated. Each relaxation kept its starting symmetry, so a lower form with less would have been missed. Zero-point motion and the entropy of vibrations are left out.", "An element's sites are numbered in the order in which the structure lists them."], "structure": {"cell": {"a": 3.639, "b": 3.61, "c": 14.252}, "sites": [["Ti", "2e", 0.25, 0, 0.1079], ["Ti", "2f", 0.25, 0.5, 0.6076], ["Ge", "2e", 0.25, 0, 0.4379], ["Ge", "2e", 0.25, 0, 0.7497], ["Ge", "2f", 0.25, 0.5, 0.9379], ["Si", "2f", 0.25, 0.5, 0.2499]], "relaxed_in": "r²SCAN", "starting_structure": "an ordered model of a disordered alloy, made by putting other elements into a structure from the Materials Project or the Crystallography Open Database and relaxing it with the learned potential PET-OMat"}, "values": {"replaces": "Si", "heat_of_solution_from_its_element_eV": 0.04, "chemical_potential_of_the_replaced_atom_for_that_heat_from_its_element_eV": -0.27, "heat_of_solution_at_saturation_eV": 0.84, "change_of_volume_Å3_per_solute_atom": 4.5}, "ground_state": {"method": "r²SCAN", "program": "dft", "energy_above_hull_meV_per_atom": 54, "magnetic_order": "none"}, "notes_on_the_results": {"notes": ["Its heat of solution on Si is 0.04 eV, counted from black As (space group Cmce, not its usual form). That is for the growth of the host that favours the solute most, with a chemical potential, counted from the element at 0 K, of −0.27 eV for Si, in equilibrium with elemental Ge and solid Ti₅Ge₄ from the Materials Project. It would be 0.13 eV on Ge2, 0.15 eV on Ge3, 0.16 eV on Ge1, 2.99 eV on Ti1 and 3.01 eV on Ti2, in the growth that favours each. At saturation the heat on Si is 0.84 eV, with chemical potentials, counted from the elements at 0 K, of −0.80 eV for As and −0.27 eV for Si, in equilibrium with elemental Ge, solid Ti₅Ge₄ from the Materials Project and solid Ti₅Si₂As₂ from Alexandria. That heat depends on how stable solid Ti₅Si₂As₂ really is, for which only a predicted structure was used. The higher that is, the less dissolves. The host lies 54 meV per atom above its competing phases, which set the chemical potentials. Its own atoms' are on average that much higher, and one element's may be several times that, which would shift the heats.", "Relaxing moves the nearest atoms: 4 Ge by 0.06 Å outwards on average; 4 Ti by 0.01 Å inwards on average. By the cell's stress and the host's bulk modulus, each atom of As would swell the crystal by 4.5 Å³, or 29% of a mean atom's volume. No moment was put on the solute."]}, "run_times": {"this_property": ["Choice of a supercell: 2 s on 16 vCPUs (Intel Xeon).", "r²SCAN single point, 15 runs: from 13 s (12 atoms, 864 k-points) to 4.8 min (96 atoms, 108 k-points) on 16 vCPUs (AMD EPYC), summing to 41 min.", "r²SCAN relaxation in a fixed cell, 12 runs (96 atoms, 16 k-points): from 88 s to 2.8 min (both of those: 4 steps) on 16 vCPUs, summing to 22 min.", "Together these used 17 vCPU-hours.", "Its runs, timed or not, include those on the perfect crystal, but not any shared ones behind its elements' energies and its competing phases."]}}